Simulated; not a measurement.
{"formula": "CaH4P2O8", "space_group": "P-1", "property": "Bader charges", "method": {"name": "r²SCAN, with Bader's analysis of the density", "program": "our DFT code", "known_error": "In our tests on over 100 crystals, our DFT code's and VASP's mean charges of an element differed by 0.01 e in the median, and by about 0.3 e at most, in perchlorates, where our DFT code's match a calculation with all the electrons."}, "notes": ["Sites are numbered by element in the order of the structure's list, and are given only where an element's atoms differ by 0.05 e or more.", "A Bader charge is not an oxidation state: in a salt it's usually smaller, and in an alloy it also counts how the atoms share the space.", "Our own script averages the atoms' charges, and gives any maximum of the density on a bond between two like atoms of a non-metal or metalloid to those atoms.", "The remaining notes are on the crystal's structure and ground state.", "The gap in r²SCAN is typically 20 to 30% too narrow, by our tests."], "caution": "The crystal's structure or ground state is in some doubt; see the notes after the results.", "values": {"mean_charges_e": {"Ca": 1.69, "H": 0.67, "P": 3.88, "O": -1.51}, "charges_of_unlike_sites_e": {"O1": -1.45, "O2": -1.57, "O3": -1.5, "O4": -1.55, "O5": -1.48, "O6": -1.47, "O7": -1.52, "O8": -1.57}, "mean_basin_volumes_Å3": {"Ca": 12.1, "H": 1.4, "P": 2.8, "O": 15.9}}, "structure": {"cell": {"a": 5.551, "b": 7.545, "c": 8.225, "alpha": 110.09, "beta": 109.1, "gamma": 93.41}, "sites": [["Ca", "2i", 0.1872, 0.8133, 0.4177], ["H", "1a", 0, 0, 0], ["H", "1h", 0.5, 0.5, 0.5], ["H", "2i", 0.1434, 0.6242, 0.7705], ["H", "2i", 0.2384, 0.4834, 0.0087], ["H", "2i", 0.4124, 0.1766, 0.0629], ["P", "2i", 0.1725, 0.2345, 0.3116], ["P", "2i", 0.4833, 0.2429, 0.8418], ["O", "2i", 0.0346, 0.4159, 0.3218], ["O", "2i", 0.0416, 0.1023, 0.3725], ["O", "2i", 0.1623, 0.1376, 0.1111], ["O", "2i", 0.2338, 0.3194, 0.8141], ["O", "2i", 0.2784, 0.6032, 0.1227], ["O", "2i", 0.4353, 0.7887, 0.968], ["O", "2i", 0.4561, 0.3286, 0.4423], ["O", "2i", 0.4886, 0.073, 0.6814]], "relaxed_in": "r²SCAN", "starting_structure": "a calculated one from the Materials Project"}, "ground_state": {"method": "r²SCAN", "program": "our DFT code", "energy_above_hull_meV_per_atom": 0, "magnetic_order": "none"}, "notes_on_the_results": {"notes": ["The remaining notes are on the crystal's structure and ground state.", "Learned potentials relaxed some other structures of this formula and put them higher, and DFT didn't calculate them, so one may still be lower."]}, "run_times": {"this_property": ["Our DFT code, r²SCAN single point with Bader charges (30 atoms, 128 k-points): 22 s on 16 vCPUs (AMD EPYC)."]}}